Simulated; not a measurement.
{"conductor": "TiSi2 (C54)", "space_group": "Fddd", "boundary": "(113) twin boundary", "disorientation_deg": 69, "guest": "Mn in place of Si", "series": ["The resistance that guests add to the (113) twin boundary of TiSi2 (C54)", "The resistance that Mn adds to conductors' grain boundaries"], "method": "Landauer transmission at zero bias between two semi-infinite perfect crystals, from plane-wave PAW DFT in our DFT code, in r²SCAN, PBEsol and LAK (the meta-GGA of Lebeda, Aschebrock and Kümmel), all on one structure. The junction's potential comes from a slab of 128 atoms, with about 15 Å or more of each crystal, k-points that span 38 Å or more, a Gaussian smearing of 0.1 eV and no search for lower electronic states. Each crystal's potential comes from a bulk run of its own. The plane waves fade out smoothly around 480 eV in r²SCAN, 360 eV in PBEsol and 570 eV in LAK. The conductance per area, G, is averaged over the electrons' energies at 300 K, with the atoms at rest, and is summed over 806 inequivalent k-points in r²SCAN, which the program refined. With G₁ and G₂ the perfect crystals' ballistic conductances, the specific resistance is 1/G − (1/G₁ + 1/G₂)/2, a formula that takes the arriving electrons' directions to be randomised. 1 fΩ m² is 10⁻¹⁵ Ω m². Those sizes and methods are of the cell with 2.79 guests per nm². The clean boundary has the same cutoffs, in its own repeat.", "structure_found_by": "The clean boundary is flat, ordered and at 0 K. 7,218 trials on interatomic potentials, ranked by the learned potential PET-MAD, proposed its forms, at the crystal's own composition. r²SCAN relaxed the best in a periodic bicrystal, whose boundaries are about 14 Å apart, and this is the lowest that ended soundly, or the simplest that ties with it. It was then set between two perfect crystals at r²SCAN's lattice, which were held at the offset of that bicrystal's grains, and r²SCAN relaxed the 20 Å between them again, in a slab with about 7 Å or more of each. At 1.4 guests per nm², a learned potential proposed the guest's sites, r²SCAN relaxed 7 of them, and the lowest sound one was taken. Each denser cell starts from that site in a smaller repeat, with no new search, so it needn't be the lowest form at its coverage, and whether it would form wasn't calculated. Every cell was relaxed as a bicrystal with guests at one of its two boundaries, whose grains could part and slide, and then between perfect crystals as the clean one was. The guests are an ordered array, and not a random one. The dilute guest had no moment over 0.1 μB, so no cell has spin.", "tests": "On 15 ordered grain boundaries in 11 conductors, 25 Å of each crystal in the slab changed the resistance by at most 0.5%. Relaxing a region about 10 Å thicker around each of those boundaries changed its resistance by at most 2%. As a second code, SIESTA with TBtrans repeated 200 of our smaller ordered boundaries in PBEsol, on the same structures and by the same formula. Of those, 95 had a guest, and 183 were drawn at random. It gave no result on 2 more. Our DFT code's whole resistance differed from SIESTA's by a median 1.3%, and by at most 20%. In seven null tests, in which the guest was the host's own atom in a shaken supercell, the resistance came within 1.5% of the clean boundary's, and our margin for a real change is twice that. Without the refined run, what the guests add in the main method moved by a median 0.2% of the clean boundary's resistance, and by at most 3%, in 51 cells of 19 cases. A null test at copper's coherent twin was then 3.6% off, so without that run the margin is 7% at a boundary that reflects under a tenth.", "lab_check": "We found no usable measurement of what a known amount of an impurity adds to a boundary's resistance. On elemental metals' clean boundaries this method missed its lab check, as in earlier studies, since real polycrystals resisted up to several times as much.", "the_dilute_site": {"about": "A negative energy favours the boundary over the guest's lowest such site in the bulk. In 20 tests, twice the area moved such an energy by about 0.04 eV on average (3 to 6% of the mean size), and by 0.2 eV at most. The lab check above isn't of these energies.", "sort": "in place of Si", "distance_from_the_boundary's_plane_A": 0.89, "segregation_energy_eV": {"r²SCAN": -1.7, "PBEsol": -2.38, "RPBE": -2.04}}, "by_coverage": [{"guests_per_nm2": 1.4, "guests'_spacing_along_their_rows_and_between_those_A": [8.3, 8.6], "doubts": ["Some of these results are doubtful; see the notes after them."], "results": {"r²SCAN": {"specific_resistance_fOhm_m2": 1.99, "conductance_per_fOhm_m2": 0.2735, "perfect_crystal's_ballistic_conductance_per_fOhm_m2": 0.601, "percent_of_channels_reflected": 54.5, "program's_estimate_of_the_k_sum's_error_in_the_conductance_percent": 0.8}, "PBEsol": {"specific_resistance_fOhm_m2": 1.97, "conductance_per_fOhm_m2": 0.2753, "perfect_crystal's_ballistic_conductance_per_fOhm_m2": 0.6, "percent_of_channels_reflected": 54.1, "program's_estimate_of_the_k_sum's_error_in_the_conductance_percent": 0.8}, "LAK": {"specific_resistance_fOhm_m2": 1.97, "conductance_per_fOhm_m2": 0.2755, "perfect_crystal's_ballistic_conductance_per_fOhm_m2": 0.604, "percent_of_channels_reflected": 54.4, "program's_estimate_of_the_k_sum's_error_in_the_conductance_percent": 0.8}}, "clean_boundary's_specific_resistance_fOhm_m2": {"r²SCAN": 1.67, "PBEsol": 1.66, "LAK": 1.66}, "added_resistance_fOhm_m2": {"r²SCAN": 0.32, "PBEsol": 0.31, "LAK": 0.31}, "added_as_percent_of_the_clean": {"r²SCAN": 19, "PBEsol": 19, "LAK": 19}, "agreement": "All 3 methods with a value have it raise the resistance, by 19%.", "in_r²SCAN": {"guest's_neighbours_within_1.25_times_its_shortest_bonds_A": {"Si": [2.27, 2.27, 2.27, 2.31, 2.38, 2.55], "Ti": [2.46, 2.74, 2.8]}, "widening_over_the_clean_boundary_A": -0.06, "grains'_slide_from_the_start_A": 0.38, "largest_change_in_a_distance_under_3.5_A_from_the_start_A": 0.23, "guest's_Bader_charge_e": -0.52}, "notes_on_the_results": {"doubts": ["From its start at the searched site the grains slid by 0.4 Å, and neighbours' distances changed by up to 0.2 Å. So the boundary has changed its form, and the added resistance includes that.", "In r²SCAN and PBEsol and LAK this cell or the clean one lacks the second, refined self-consistent run, so their difference is less sure."]}}, {"guests_per_nm2": 2.79, "guests'_spacing_along_their_rows_and_between_those_A": [4.8, 7.5], "doubts": ["Some of these results are doubtful; see the notes after them."], "results": {"r²SCAN": {"specific_resistance_fOhm_m2": 1.96, "conductance_per_fOhm_m2": 0.276, "perfect_crystal's_ballistic_conductance_per_fOhm_m2": 0.6, "percent_of_channels_reflected": 54.0, "program's_estimate_of_the_k_sum's_error_in_the_conductance_percent": 0.6}, "PBEsol": {"specific_resistance_fOhm_m2": 1.94, "conductance_per_fOhm_m2": 0.2771, "perfect_crystal's_ballistic_conductance_per_fOhm_m2": 0.6, "percent_of_channels_reflected": 53.8, "program's_estimate_of_the_k_sum's_error_in_the_conductance_percent": 0.6}, "LAK": {"specific_resistance_fOhm_m2": 1.96, "conductance_per_fOhm_m2": 0.2765, "perfect_crystal's_ballistic_conductance_per_fOhm_m2": 0.604, "percent_of_channels_reflected": 54.2, "program's_estimate_of_the_k_sum's_error_in_the_conductance_percent": 0.7}}, "clean_boundary's_specific_resistance_fOhm_m2": {"r²SCAN": 1.67, "PBEsol": 1.66, "LAK": 1.66}, "added_resistance_fOhm_m2": {"r²SCAN": 0.28, "PBEsol": 0.28, "LAK": 0.3}, "added_as_percent_of_the_clean": {"r²SCAN": 17, "PBEsol": 17, "LAK": 18}, "agreement": "All 3 methods with a value have it raise the resistance, by 17% to 18%.", "in_r²SCAN": {"guest's_neighbours_within_1.25_times_its_shortest_bonds_A": {"Si": [2.27, 2.28, 2.28, 2.34, 2.38, 2.77], "Ti": [2.48, 2.7]}, "widening_over_the_clean_boundary_A": -0.11, "grains'_slide_from_the_start_A": 0.8, "largest_change_in_a_distance_under_3.5_A_from_the_start_A": 0.75, "guest's_Bader_charge_e": -0.45}, "notes_on_the_results": {"doubts": ["From its start at the searched site the grains slid by 0.8 Å, and neighbours' distances changed by up to 0.8 Å. So the boundary has changed its form, and the added resistance includes that.", "In r²SCAN and PBEsol and LAK this cell or the clean one lacks the second, refined self-consistent run, so their difference is less sure."]}}], "the_boundary": {"about": "In r²SCAN, for the clean boundary in the periodic bicrystal. A bond joins unlike atoms within 3.47 Å. An atom is disturbed if its neighbours lie, as a root mean square, over a tenth of the shortest bond from their places in either grain.", "lattice_constants_A": [4.779, 8.228, 8.521], "energy_J_m2": 1.369, "excess_volume_A3_per_A2": 0.21, "repeat's_area_A2": 35.8, "the_boundary's_plane_is": "no mirror or glide plane", "disturbed_atoms_per_nm2": 33.5, "net_bonds_missing_per_nm2": 5.6, "shortest_distances_A": {"bicrystal": {"Si–Si": 2.27, "Si–Ti": 2.44, "Ti–Ti": 3.12}, "bulk": {"Si–Si": 2.52, "Si–Ti": 2.55, "Ti–Ti": 3.19}}}, "structure_at_2.79_guests_per_nm2": {"guest's_place_among_the_atoms_between_counted_from_0": 28, "repeat_in_the_plane_A": [[4.7576, 0.0, 0.0], [-1.1574, 7.5218, 0.0]], "lower_crystal": {"fills_the_heights_below_A": 4.013, "vectors_A": [[-4.7576, 0.0, 0.0], [1.1574, -7.5218, 0.0], [-2.3574, 3.4055, 2.3408]], "atoms_A": [["Ti", 4.773, 3.454, 8.988], ["Ti", 5.952, 2.958, 6.061], ["Si", 8.287, 1.908, 2.755], ["Si", 5.974, 3.015, 3.516], ["Si", 8.353, 1.808, 5.271], ["Si", 3.55, 4.107, 6.852]]}, "atoms_between_A": [["Ti", 3.572, 4.166, 4.303], ["Si", 1.153, 0.698, 4.508], ["Si", 1.168, 5.311, 5.09], ["Si", 3.596, 1.809, 5.267], ["Si", 3.616, 6.421, 5.856], ["Ti", 1.199, 2.956, 6.061], ["Ti", 2.375, 0.046, 6.642], ["Si", 3.552, 4.104, 6.85], ["Si", -0.023, 1.196, 7.434], ["Si", 1.23, 5.211, 7.601], ["Si", 2.419, 2.307, 8.196], ["Ti", 3.593, 6.366, 8.4], ["Ti", 0.014, 3.458, 8.999], ["Si", 2.357, -0.008, 9.183], ["Si", 2.36, 4.595, 9.752], ["Si", 0.065, 1.098, 9.948], ["Si", 0.08, 5.714, 10.548], ["Ti", 2.419, 2.237, 10.743], ["Ti", 2.447, 6.854, 11.284], ["Si", 0.017, 3.426, 11.567], ["Si", 1.178, 0.445, 12.127], ["Si", 2.451, 4.494, 12.231], ["Si", 3.722, 1.651, 12.863], ["Ti", -0.033, 5.609, 13.152], ["Ti", 1.371, 2.643, 13.638], ["Si", 2.245, 6.878, 13.772], ["Si", 1.921, 4.773, 14.811], ["Si", 1.27, 0.333, 14.841], ["Mn", 3.439, 1.285, 15.094], ["Ti", -0.446, 3.566, 15.525], ["Ti", 3.234, 6.497, 16.126], ["Si", 1.951, 2.564, 16.259], ["Si", 0.811, 5.404, 16.908], ["Si", 4.435, 1.36, 17.133], ["Si", 3.185, 4.263, 17.69], ["Ti", 2.03, 0.256, 17.76], ["Ti", 0.852, 3.157, 18.459], ["Si", 3.246, 6.623, 18.654], ["Si", 3.237, 1.993, 19.222], ["Si", 0.82, 5.51, 19.42], ["Si", 0.824, 0.877, 19.983], ["Ti", 3.219, 4.359, 20.22], ["Ti", 2.057, 7.261, 20.797], ["Si", 0.876, 3.195, 20.999], ["Si", -0.31, 6.112, 21.588], ["Si", 3.176, 2.093, 21.755], ["Si", 1.998, 5.004, 22.347], ["Ti", 0.819, 0.946, 22.536], ["Ti", -0.354, 3.851, 23.131], ["Si", 2.063, 7.32, 23.34], ["Si", 2.046, 2.701, 23.924], ["Si", -0.375, 6.21, 24.097]], "upper_crystal": {"fills_the_heights_above_A": 24.39, "vectors_A": [[4.7576, 0.0, 0.0], [-1.1574, 7.5218, 0.0], [2.3574, -3.4055, 2.3408]], "atoms_A": [["Ti", -0.356, 3.853, 23.132], ["Ti", -1.535, 4.349, 20.206], ["Si", -3.87, 5.398, 16.9], ["Si", -1.558, 4.291, 17.66], ["Si", -3.936, 5.498, 19.416], ["Si", 0.866, 3.199, 20.996]]}}, "run_times": ["r²SCAN relaxation between two leads, in our DFT code (88 atoms): 13 s on one H200.", "r²SCAN relaxation of a bicrystal and its third vector, in our DFT code, 2 runs (144 atoms): 152 to 163 s each on 32 vCPUs (AMD EPYC, Intel Xeon).", "r²SCAN relaxation between two leads, in our DFT code (176 atoms): 21 s on one H100.", "r²SCAN transmission in our DFT code, 3 runs (128 to 256 atoms): 98 to 223 s each on one H100.", "PBEsol transmission in our DFT code, 3 runs (128 to 256 atoms): 88 to 180 s each on one H100.", "LAK transmission in our DFT code, 2 runs (128 to 256 atoms): 116 to 273 s each on one H100.", "LAK transmission in our DFT code (128 atoms): 3,132 s on 32 vCPUs (Intel Xeon).", "r²SCAN relaxation of a bicrystal and its third vector, in our DFT code, 2 runs (72 atoms): 98 to 145 s each on 16 vCPUs (Intel Xeon).", "r²SCAN relaxation between two leads, in our DFT code (88 atoms): 113 s on 32 vCPUs (AMD EPYC 9755)."]}